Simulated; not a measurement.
{"material": "ZnO with Cd on 33.3% of the cation sites, stress-free", "series": ["ZnO with 16 X on cation sites, in a cell of 48 formula units, stress-free: the element X changes", "ZnO with n Cd on cation sites, in a cell of 48 formula units, stress-free: the number n changes"], "method": "Plane-wave PAW DFT in our DFT code, with static nuclei, in a neutral periodic cell of 48 formula units, Zn32Cd16O48. Structures were searched with the learned potential PET-MAD, which also proposed the steps, and relaxed on r²SCAN+rVV10's forces at the k-point (¼, ¼, ¼). Values in r²SCAN, PBEsol and LDA are each relaxed again in that functional, on its own lattice, and HSE06's are single points on the r²SCAN+rVV10 structures. Energies, gaps and charges are taken on four k-points that include Γ, after a search for lower electronic states, which also tries spin in the main method, and in the others if the gap is narrow. A gap is between the last filled and the first empty level there, a defect's included. The smooth cutoff is centred at 570 eV, or 510 eV in HSE06. The cell's size and c/a are free, and it keeps its hexagonal shape. The cations are in one fixed quasi-random arrangement. Coordinations are Hoppe's effective ones, with their weighted bond lengths. The dopants' and vacancies' sites aren't searched again in the reversed state, so it can differ in energy. Uniform reversal is a climbing elastic band on which the columns of atoms along c are held in step. The atoms are otherwise free. A barrier is its top over the starting state. That top wasn't tested for a second unstable direction, so a lower way may lie beside it. The polarisation is half the charge that a reversal moves along c, by Berry phases. Those phases, and the images' and the reversed state's energies, are at (¼, ¼, ¼). The steepest slope is the field along c at which the band's own path would run downhill throughout. Nothing is relaxed in a field, so it only estimates the intrinsic coercive field. Real films switch by nuclei and moving walls, at lower fields. The free path holds no atoms, and its barrier depends on the cell's size. It was searched with PET-MAD, on which its way between the saddles rests. The other methods have only the saddle that is highest in the main one.", "known_errors": ["The checks against measurements give mean differences, for r²SCAN+rVV10 unless another method is named. Our marks were set beforehand. A value's is in brackets, and changes between compositions or stresses have to be within 50% of their size, with 80% going the right way.", "The polarisation, against the remanent one of AlScN, AlBN, AlYN, AlGdN, GaScN and ZnMgO films: 7% off on 15 values (mark 10%); the changes are 37% off; 6 of 6 go the right way. This met our marks.", "The steepest slope of a uniform reversal's energy against its polarisation, in stress-free cells, against alloy films' coercive fields: 4.0 times as large on 9 values (mark 50%). This missed our marks. In clamped AlScN it's 6 times. Films switch by nuclei and moving walls.", "That slope's relative changes, against those of coercive fields: the changes are 39% off; 12 of 14 go the right way. This met our marks.", "Barriers have no measured values. Other dopants weren't checked, nor the effects of vacancies.", "VASP's r²SCAN+rVV10 differs by 1% on 6 barriers (of 228 meV per formula unit on average).", "In undoped crystals, on 24 barriers (of 409 meV per formula unit on average), the differences from the RPA are 3% for r²SCAN+rVV10, 4% for r²SCAN, 8% for PBEsol, 4% for LDA and 2% for HSE06.", "The free path is searched twice, the second time harder, and the lower sound one is kept. ", "Our DFT code warns that the Berry phases' mesh is coarse, but 2×2×4 k-points changed 7 polarisations by 0.2% at most.", "Another quasi-random arrangement of the dopants changed 12 uniform barriers by 4% on average, and 19 meV per formula unit at most."], "starting_state": {"r²SCAN+rVV10": {"a_A": 3.349, "c_A": 5.346, "c_over_a": 1.596, "mean_u": 0.3827, "least_and_most_buckling_of_a_column_A": [0.45, 0.72], "volume_per_cation_site_A3": 25.97, "by_element": {"Zn": {"coordination": 4.0, "bond_A": 1.975, "bader_charge_e": 1.29}, "Cd": {"coordination": 4.0, "bond_A": 2.177, "bader_charge_e": 1.21}, "O": {"coordination": 3.8, "bond_A": 2.019, "bader_charge_e": -1.26}}}, "gap_eV": {"r²SCAN+rVV10": 0.64, "HSE06": 1.85}}, "uniform_reversal": {"by the layered hexagonal structure": {"motion": "Each buckled layer flattens, and buckles the other way.", "barrier_meV_per_formula_unit": {"r²SCAN+rVV10": 85.3, "r²SCAN": 96.8, "PBEsol": 99.6, "LDA": 100.5, "HSE06": 113.9}, "polarisation_uC_per_cm2": {"r²SCAN+rVV10": 77.5, "r²SCAN": 77.0, "PBEsol": 78.2, "LDA": 80.7}, "steepest_slope_as_a_field_there_and_back_MV_per_cm": {"r²SCAN+rVV10": [13.8, 14.0], "r²SCAN": [15.0, 15.3], "PBEsol": [15.7, 15.8], "LDA": [16.0, 16.2]}, "reversed_state's_energy_meV_per_formula_unit": {"r²SCAN+rVV10": 0.1, "r²SCAN": 0.1, "PBEsol": 0.1, "LDA": 0.1}, "r²SCAN+rVV10": {"anions'_mean_travel_against_the_cations_A": 1.254, "effective_charge_of_an_anion_over_that_travel_e": -2.0, "images": {"charge_switched_uC_per_cm2": [0.0, 6.0, 13.4, 22.8, 35.4, 53.0, 77.4, 101.5, 119.4, 132.1, 141.4, 148.9, 154.9], "energy_meV_per_formula_unit": [0.0, 5.5, 20.4, 41.2, 63.6, 80.9, 86.0, 81.7, 64.4, 41.7, 20.7, 5.8, 0.1], "largest_force_left_eV_per_A": 0.03}}, "top": {"r²SCAN+rVV10": {"a_A": 3.545, "c_A": 4.582, "c_over_a": 1.292, "mean_u": 0.4999, "least_and_most_buckling_of_a_column_A": [0.0, 0.01], "volume_per_cation_site_A3": 24.94, "by_element": {"Zn": {"coordination": 4.2, "bond_A": 2.031, "bader_charge_e": 1.3}, "Cd": {"coordination": 4.8, "bond_A": 2.225, "bader_charge_e": 1.23}, "O": {"coordination": 4.2, "bond_A": 2.083, "bader_charge_e": -1.28}}}, "gap_eV": {"r²SCAN+rVV10": 0.78, "HSE06": 1.92}}}}, "lowest_free_path_found": {"search": "PET-MAD relaxed 10 paths, towards 1 reversed state. The one that was kept, by its r²SCAN+rVV10 top, began as the route by the layered hexagonal structure, taken by single columns. It has 17 high summits in PET-MAD, of which r²SCAN+rVV10 refined 1.", "barrier_meV_per_formula_unit": {"r²SCAN+rVV10": 55.8, "r²SCAN": 52.1, "PBEsol": 50.5, "LDA": 56.6, "HSE06": 49.6}, "r²SCAN+rVV10": {"barrier_eV_per_cell": 2.68, "barrier_over_the_lowest_uniform_one": 0.65, "columns_at_the_top": {"under a fifth of the way": 7, "on their way": 2, "over four fifths of the way": 15}}, "top": {"r²SCAN+rVV10": {"a_A": 3.389, "c_A": 5.292, "c_over_a": 1.562, "mean_u": 0.5405, "least_and_most_buckling_of_a_column_A": [-0.67, 0.68], "volume_per_cation_site_A3": 26.32, "by_element": {"Zn": {"coordination": 3.9, "bond_A": 1.971, "bader_charge_e": 1.29}, "Cd": {"coordination": 4.0, "bond_A": 2.182, "bader_charge_e": 1.21}, "O": {"coordination": 3.7, "bond_A": 2.015, "bader_charge_e": -1.26}}}, "gap_eV": {"r²SCAN+rVV10": 0.68, "HSE06": 1.89}}}, "changes": {"from": "ZnO, stress-free", "the barrier to uniform reversal by the layered hexagonal structure, in meV per formula unit": {"r²SCAN+rVV10": -22.3, "r²SCAN": -22.0, "PBEsol": -22.1, "LDA": -23.9, "HSE06": -17.3, "methods_agree_on_the_sign": "yes"}, "the barrier on the lowest free path found, in meV per formula unit": {"r²SCAN+rVV10": -11.1, "r²SCAN": -9.8, "PBEsol": -9.3, "LDA": -10.6, "HSE06": -6.1, "methods_agree_on_the_sign": "yes"}, "the polarisation that reverses by the layered hexagonal structure, in μC/cm²": {"r²SCAN+rVV10": -7.9, "r²SCAN": -7.9, "PBEsol": -7.4, "LDA": -7.6, "methods_agree_on_the_sign": "yes"}}, "r²SCAN+rVV10_structure_at_the_top_by_the_layered_hexagonal_structure": {"cell_A": [[10.636, 0.0, 0.0], [0.0, 12.281, 0.0], [0.0, 0.0, 9.164]], "fractional_positions": {"Zn": "0.9986 0.0143 0.9712; 0.1591 0.2473 0.9708; 0.9973 0.1627 0.2263; 0.9919 0.0071 0.4712; 0.1576 0.2472 0.4719; 0.9929 0.1683 0.7158; 0.1556 0.4129 0.7181; 0.9965 0.6744 0.2230; 0.1589 0.9276 0.2238; 0.9910 0.5000 0.4749; 0.9908 0.6657 0.7184; 0.1557 0.9238 0.7186; 0.3322 0.1681 0.2245; 0.5044 0.4082 0.2229; 0.5083 0.2459 0.4694; 0.3343 0.4947 0.9694; 0.5039 0.7420 0.9662; 0.5045 0.9210 0.2261; 0.5131 0.7516 0.4736; 0.5095 0.9116 0.7146; 0.8360 0.2474 0.9681; 0.6685 0.1628 0.2267; 0.6735 0.0000 0.4724; 0.8313 0.2472 0.4727; 0.6762 0.1617 0.7155; 0.8340 0.4124 0.7163; 0.6670 0.4988 0.9673; 0.8368 0.9246 0.2261; 0.6736 0.5001 0.4716; 0.8324 0.7555 0.4744; 0.6755 0.6675 0.7160; 0.8383 0.9210 0.7165", "Cd": "0.1630 0.4096 0.2227; 0.9978 0.4924 0.9690; 0.1671 0.7566 0.9700; 0.1586 0.7541 0.4711; 0.3371 0.9973 0.9712; 0.5024 0.2525 0.9709; 0.3393 0.0022 0.4712; 0.3275 0.1661 0.7197; 0.5078 0.4168 0.7179; 0.3346 0.6683 0.2213; 0.3337 0.4914 0.4711; 0.3329 0.6704 0.7193; 0.6659 0.9992 0.9705; 0.8335 0.4089 0.2218; 0.8281 0.7572 0.9696; 0.6719 0.6675 0.2221", "O": "0.9955 0.0046 0.2245; 0.1615 0.2320 0.2254; 0.9947 0.1681 0.4747; 0.1474 0.4095 0.4751; 0.9977 0.0067 0.7177; 0.1492 0.2527 0.7178; 0.9973 0.1734 0.9676; 0.1780 0.4066 0.9663; 0.9977 0.5170 0.2304; 0.1531 0.7621 0.2215; 0.9830 0.6600 0.4821; 0.1518 0.9315 0.4638; 0.9959 0.4988 0.7142; 0.1487 0.7615 0.7192; 0.9966 0.6643 0.9595; 0.1508 0.9314 0.9784; 0.3382 0.0005 0.2230; 0.5024 0.2439 0.2288; 0.3321 0.1851 0.4636; 0.5188 0.4084 0.4670; 0.3328 0.9818 0.7191; 0.5153 0.2370 0.7102; 0.3204 0.1743 0.9802; 0.5022 0.4290 0.9726; 0.3459 0.4892 0.2156; 0.5039 0.7656 0.2240; 0.3484 0.6734 0.4711; 0.5180 0.9124 0.4789; 0.3175 0.4901 0.7249; 0.5177 0.7511 0.7154; 0.3444 0.6581 0.9694; 0.5029 0.8983 0.9615; 0.6680 0.9991 0.2302; 0.8345 0.2335 0.2263; 0.6704 0.1629 0.4660; 0.8321 0.4111 0.4775; 0.6718 0.0002 0.7125; 0.8316 0.2489 0.7148; 0.6796 0.1720 0.9759; 0.8177 0.4062 0.9605; 0.6572 0.4930 0.2230; 0.8457 0.7645 0.2328; 0.6726 0.6643 0.4748; 0.8355 0.9194 0.4740; 0.6848 0.5079 0.7158; 0.8324 0.7578 0.7115; 0.6590 0.6574 0.9628; 0.8488 0.9289 0.9685"}}, "run_times": ["one route's r²SCAN+rVV10 relaxations and elastic bands in our DFT code, with starts and steps from PET-MAD (96 atoms): 699 s on 8 vCPUs (Intel Xeon).", "a search for paths with PET-MAD, and its r²SCAN+rVV10 saddles in our DFT code, 2 runs (96 atoms): 1,372 to 3,296 s each on 16 vCPUs (AMD EPYC, Intel Xeon).", "r²SCAN+rVV10 single points in our DFT code, with a search for lower electronic states and Bader charges (96 atoms): 1,312 s on 8 vCPUs (Intel Xeon).", "the phases, bands and saddle relaxed again in r²SCAN, in our DFT code, with steps from PET-MAD (96 atoms): 679 s on 8 vCPUs (Intel Xeon).", "r²SCAN single points in our DFT code, with a search for lower electronic states (96 atoms): 839 s on 8 vCPUs (Intel Xeon).", "the phases, bands and saddle relaxed again in PBEsol, in our DFT code, with steps from PET-MAD (96 atoms): 401 s on 8 vCPUs (AMD EPYC).", "PBEsol single points in our DFT code, with a search for lower electronic states (96 atoms): 820 s on 8 vCPUs (Intel Xeon).", "the phases, bands and saddle relaxed again in LDA, in our DFT code, with steps from PET-MAD (96 atoms): 510 s on 8 vCPUs (Intel Xeon).", "LDA single points in our DFT code, with a search for lower electronic states (96 atoms): 978 s on 8 vCPUs (Intel Xeon).", "HSE06 single points in our DFT code, with a search for lower electronic states (96 atoms): 5,134 s on 16 vCPUs (AMD EPYC).", "r²SCAN+rVV10 single points in our DFT code, with a search for lower electronic states and Berry phases (96 atoms): 176 s on 8 vCPUs (AMD EPYC).", "r²SCAN single points in our DFT code, with a search for lower electronic states and Berry phases (96 atoms): 242 s on 8 vCPUs (Intel Xeon).", "PBEsol single points in our DFT code, with a search for lower electronic states and Berry phases (96 atoms): 263 s on 8 vCPUs (Intel Xeon).", "LDA single points in our DFT code, with a search for lower electronic states and Berry phases (96 atoms): 132 s on 8 vCPUs (AMD EPYC)."]}